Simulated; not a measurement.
{"formula": "AlF3", "space_group": "Im-3", "property": "elastic stiffness", "method": {"name": "r²SCAN, from the stresses under strains of about 1% with the atoms relaxed, at 0 K", "program": "dft", "known_error": "In our tests of r²SCAN on semiconductors and insulators without moments, the bulk modulus was typically 6% from the measured one (167 crystals), and the shear modulus 4%, mostly too high (57)."}, "notes": ["The constants are the independent ones, in Voigt's notation.", "The first three moduli are a polycrystal's, as Hill's means of Reuss's and Voigt's bounds, and they give the sound speeds and the Debye temperature. The hydrostatic bulk modulus is a single crystal's, in the limit of zero pressure. The minimum conductivity is Cahill's estimate of what vibrations alone would carry in the same solid fully disordered, at high temperature, and isn't the crystal's.", "An elastically stable crystal can still have unstable vibrations.", "The remaining notes are on the crystal's structure and ground state.", "The gap of a halide in r²SCAN is typically 25 to 35% too narrow, by our tests."], "values": {"bulk_modulus_GPa": 54.5, "shear_modulus_GPa": 70.7, "young_modulus_GPa": 148, "poisson_ratio": 0.05, "elastically_stable": true, "elastic_constants_GPa": {"C11": 184, "C12": -10.2, "C44": 57.1}, "density_g_per_cm3": 3.16, "hydrostatic_bulk_modulus_GPa": 54.5, "bulk_modulus_bounds_GPa": [54.5, 54.5], "shear_modulus_bounds_GPa": [68.4, 73.1], "universal_anisotropy_index": 0.34, "bulk_over_shear_modulus": 0.77, "young_moduli_along_x_y_z_GPa": [183, 183, 183], "linear_compressibilities_along_x_y_z_per_TPa": [6.12, 6.12, 6.12], "longitudinal_sound_speed_km_per_s": 6.86, "transverse_sound_speed_km_per_s": 4.73, "mean_sound_speed_km_per_s": 5.14, "debye_temperature_K": 688, "minimum_lattice_thermal_conductivity_W_per_m_K": 1.8}, "measured": ["Measured on AlF3 (R-3c): bulk modulus 53.06 GPa (powder, 295 K, diamond-anvil X-ray diffraction).", "Measured on AlF3 (trigonal, R-3c): density 3.1 g/cm³.", "Measured on AlF3 (R-3c): density 3.07 g/cm³ (288 to 298 K)."], "structure": {"cell": {"a": 7.064}, "sites": [["Al", "8c", 0.25, 0.25, 0.25], ["F", "24g", 0, 0.2125, 0.2829]], "relaxed_in": "r²SCAN", "starting_structure": "a calculated one from the Open Quantum Materials Database"}, "ground_state": {"method": "r²SCAN", "program": "dft", "energy_above_hull_meV_per_atom": 0, "magnetic_order": "none"}, "run_times": {"this_property": ["r²SCAN relaxation in a fixed cell for the elastic constants, 2 runs (16 atoms, 5×5×5 k-mesh, 4 steps): 12 to 15 s each on 16 vCPUs (AMD EPYC).", "r²SCAN relaxation in a fixed cell for the elastic constants (16 atoms, 5×5×5 k-mesh, 2 steps): 9 s on 4 vCPUs (AMD EPYC).", "Together these used 7.8 vCPU-minutes."]}}